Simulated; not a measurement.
{"formula": "BaCa2As2", "space_group": "P-3m1", "property": "Seebeck coefficient against doping and temperature", "of": {"carriers": "electrons"}, "method": {"name": "Boltzmann equation at a constant relaxation time, on HSE06's bands with spin–orbit coupling, as our own script fitted them to its levels and r²SCAN's", "program": "The DFT code and BoltzTraP2 26.3.1", "known_error": "In our only tests with gaps over 1 eV in r²SCAN, on three oxides and TiCoSb, whose gaps reach 2.2 eV, it fell short of all 14 measured coefficients, typically by a third."}, "notes": ["BoltzTraP2 interpolated the bands from 154 k-points that symmetry leaves distinct, and misses further points near the edges by about 5 meV.", "Each mass is that of one parabolic band with as many electrons and the same conductivity or Seebeck coefficient.", "The values without an axis are for grains of all orientations side by side.", "While one sign of carrier conducts, the coefficient depends on how the relaxation time changes with energy, and not on its length. The second set of values has scattering in proportion to the density of states, which in doped crystals missed measurements by more, nearly always falling short, and sometimes had the wrong sign.", "The highest power factor is sought among the dopings of 10¹⁷ to 10²¹ per cm³ that give the coefficient the carriers' own sign, and leave the Fermi level within 0.5 eV of the gap.", "Doping only moves the Fermi level in the static crystal's bands, which is crude at 10²¹ per cm³. Phonon drag and polarons are left out, and whether the crystal can be so doped or so heated isn't calculated.", "The remaining notes are on the crystal's structure and ground state.", "The gap in r²SCAN+rVV10 is typically 20 to 30% too narrow, by our tests."], "values": {"net_doping_per_cm3": [1e+18, 1e+19, 1e+20, 1e+21], "seebeck_coefficient_microvolt_per_K": {"300 K": [-526, -330, -148, -39], "600 K": [-616, -418, -226, -76], "900 K": [-668, -470, -275, -106]}, "seebeck_coefficient_with_scattering_by_density_of_states_microvolt_per_K": {"300 K": [-476, -282, -110, -20], "600 K": [-566, -368, -180, -41], "900 K": [-616, -418, -225, -62]}, "seebeck_coefficient_by_axis_microvolt_per_K": {"a": {"300 K": [-526, -329, -147, -38], "600 K": [-615, -417, -225, -75], "900 K": [-667, -469, -275, -105]}, "c": {"300 K": [-528, -332, -149, -42], "600 K": [-618, -421, -229, -79], "900 K": [-671, -473, -278, -106]}}, "conductivity_over_relaxation_time_1e18_per_ohm_m_s": {"300 K": [0.05, 0.5, 4.9, 42], "600 K": [0.047, 0.47, 4.7, 41], "900 K": [0.045, 0.45, 4.4, 40]}, "conductivity_over_relaxation_time_by_axis_1e18_per_ohm_m_s": {"a": {"300 K": [0.057, 0.57, 5.6, 48], "600 K": [0.054, 0.54, 5.4, 47], "900 K": [0.051, 0.51, 5.1, 45]}, "c": {"300 K": [0.034, 0.34, 3.4, 31], "600 K": [0.033, 0.33, 3.3, 30], "900 K": [0.032, 0.32, 3.1, 29]}}, "fermi_level_above_the_conduction_band_bottom_eV": {"300 K": [-0.09, -0.03, 0.05, 0.26], "600 K": [-0.24, -0.12, 0.01, 0.25], "900 K": [-0.41, -0.23, -0.04, 0.23]}, "conductivity_mass_in_electron_masses": {"300 K": [0.57, 0.57, 0.58, 0.67], "600 K": [0.59, 0.6, 0.6, 0.68], "900 K": [0.63, 0.63, 0.64, 0.71]}, "seebeck_mass_in_electron_masses": {"300 K": [1.3, 1.3, 1.3, 1.3], "600 K": [1.3, 1.3, 1.3, 1.3], "900 K": [1.3, 1.3, 1.3, 1.3]}, "highest_power_factor_over_relaxation_time_1e10_W_per_m_K2_s": {"300 K": 11, "600 K": 28, "900 K": 48}, "doping_at_that_power_factor_per_cm3": {"300 K": 1e+20, "600 K": 3e+20, "900 K": 5e+20}, "seebeck_coefficient_at_that_power_factor_microvolt_per_K": {"300 K": -135, "600 K": -139, "900 K": -148}, "gap_of_these_bands_eV": 2.01}, "structure": {"cell": {"a": 4.859, "c": 7.948}, "sites": [["Ba", "1a", 0, 0, 0], ["Ca", "2d", "1/3", "2/3", 0.3622], ["As", "2d", "1/3", "2/3", 0.7442]], "relaxed_in": "r²SCAN+rVV10", "starting_structure": "a calculated one, made by putting other elements into a structure from the Materials Project or the Crystallography Open Database and relaxing it with the learned potential PET-OMat"}, "ground_state": {"method": "r²SCAN+rVV10", "program": "dft", "energy_above_hull_meV_per_atom": 0, "magnetic_order": "none"}, "notes_on_the_results": {"notes": ["The bands are r²SCAN's, corrected by a fit to HSE06's own levels at 55 k-points. Near the edges the fit misses a point that is left out of it by about 5 meV, on average.", "The bands have a gap of 2.01 eV, against a gap of 1.72 eV in r²SCAN with spin–orbit coupling.", "Within 0.3 eV of their bottom, the conduction bands have minima at M (3 valleys). Valleys with a barrier of under 15 meV between them count as one."]}, "run_times": {"this_property": ["r²SCAN single point, 2 runs (5 atoms): 4 s (75 k-points) and 12 s (288 k-points) on 4 vCPUs.", "r²SCAN single point with band energies, 2 runs (5 atoms, 75 k-points): 7 s (bands at 40 k-points) and 9 s (bands at 68 k-points) on 4 vCPUs (AMD EPYC).", "r²SCAN+SOC single point with band energies, 3 runs (5 atoms, 75 k-points): from 7 s (bands at 39 k-points) to 15 s (bands at 113 k-points) on 16 vCPUs (AMD EPYC), summing to 30 s.", "r²SCAN+SOC single point with band energies, 3 runs (5 atoms, 75 k-points): from 7 s (bands at 7 k-points) to 10 s (bands at 12 k-points) on 4 vCPUs (AMD EPYC), summing to 25 s.", "Gaussian-process model of a hybrid's correction to the bands, 3 runs: 1 s each on 4 vCPUs (AMD EPYC), summing to 3 s.", "HSE06+SOC single point with band energies, 2 runs (5 atoms, 36 k-points, light settings): 57 s (bands at 20 k-points) and 63 s (bands at 28 k-points) on 16 vCPUs (AMD EPYC).", "BoltzTraP2, band interpolation and Boltzmann transport (5 atoms, 7 bands, 154 irreducible k-points): 6 s on 4 vCPUs (AMD EPYC).", "BoltzTraP2, band interpolation and search for valleys (5 atoms, 7 bands, 154 irreducible k-points): 3 s on 4 vCPUs (AMD EPYC).", "Together these used 45 vCPU-minutes."]}}